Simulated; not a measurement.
{"fragment": "SiCl3N(C(CH3)(NCH(CH3)2))(CH(CH3)2)", "formula": "SiC8H17N2Cl3", "face": "CoSi(100)", "about": "Part of a network of reactions for the thermal atomic layer deposition of CoSi on itself. The slab was cut from the crystal at rev-vdW-DF2's lattice (a = 4.419 Å), and is 7.5 Å thick, with its lowest 50% of atoms held and Co and Si outermost. In rev-vdW-DF2 it had the lowest surface energy, by only 1 to 3%, of 29 endings of 6 low-index faces that aren't polar, each in its smallest cell, at chemical potentials midway between those of the film's equilibria with its two neighbouring solids. In rev-vdW-DF2's tests of this slab with Cl, CO and an adatom, a finer k-mesh than the energies' moved an energy of adsorption by up to 0.008 eV (0.5%), a wider cell (where the site was the same) by 0.005 eV (0.3%), and more held layers by 0.01 eV (0.7%), where the percentages are of those energies' mean size. The clean slab has no moment in rev-vdW-DF2, but r²SCAN+rVV10 has a magnetic state that is 20 meV an atom lower, which isn't used.", "method": "Plane-wave PAW DFT. rev-vdW-DF2 made the structures and vibrations, from starts that learned potentials proposed, and r²SCAN+rVV10, optB88-vdW and RPBE are single points on those structures. optB88-vdW is close kin to rev-vdW-DF2, so their agreement shows little, and RPBE has no dispersion, so it binds large fragments too weakly. A star marks what is adsorbed. Each fragment is alone in its cell on a clean face, where a film that grows is crowded and rough. Energies are electronic, with no zero-point energy unless they say so. The slab is Co64Si64, with its lowest 64 atoms held, in a cell of 1.56 nm² by 27.5 Å, with a dipole correction. Its k-mesh is 2×2 shifted for structures and 2×2 shifted for energies, which are extrapolated from a Gaussian smearing of 0.2 eV. Each energy had a search for lower electronic states. rev-vdW-DF2's also tested for a magnet, and the other methods have spin only where it found one. Free molecules and solids were relaxed in rev-vdW-DF2 too, in cells and meshes of their own, and each method has one cutoff for them and the slab. Atoms count as bonded within 1.22 times the sum of their covalent radii plus 0.1 Å, and hollows of different stacking aren't told apart. Wavenumbers are with the slab held still, so by the reduced mass the stretch of a bond to one of its atoms is too low, by up to about half where that atom is much the lighter.", "search": "The learned potential PET-MAD relaxed 112 starts, which were made by bringing the free molecule down onto the face, so a form that lies behind a barrier isn't among them. It then tried 96 changes to the lowest. Another learned potential relaxed 144 more starts. DFT relaxed 4 of the proposed structures.", "known_errors": ["Against 9 binding energies of H, O and small molecules on Ru, Rh and Ir, derived from measurements, the mean absolute error was 0.33 eV (29% of the mean size) in rev-vdW-DF2, 0.49 (43%) in r²SCAN+rVV10, 0.33 (29%) in optB88-vdW and 0.29 (25%) in RPBE. In rev-vdW-DF2, all of them were too strong. RPBE's error is mostly that of NH₃ and two alkanes, which it binds too weakly or not at all. In rev-vdW-DF2, 7 differences between them of over 0.2 eV (0.61 on average) were 25% off, and 100% had the right sign. So rev-vdW-DF2 missed our pass mark (0.2 eV and 25%, with differences under 50% off and 85% right in sign). Trends between faces are barely tested. No measured case had a halogen, a precursor or a large ligand, or was on Mo or a compound.", "A random 75 early fragments were searched again, about three times as hard and from another seed. In rev-vdW-DF2 that found a state over 0.1 eV lower (3% of a mean formation energy) in 6 of them, by at most 0.8 eV. The larger ones among them had had about 50 to 65 starts on PET-MAD, where later ones have 112."], "adsorption_energy_eV": {"reaction": "SiCl3N(C(CH3)(NCH(CH3)2))(CH(CH3)2)(g) → SiCl3N(C(CH3)(NCH(CH3)2))(CH(CH3)2)*", "rev-vdW-DF2": -0.86, "r²SCAN+rVV10": -1.12, "optB88-vdW": -1.06, "RPBE": 0.98, "range": "2.10 eV, 209% of their mean size (0.26 eV without RPBE)", "signs": "differ, but only by RPBE's"}, "formation_energy_eV": {"reaction": "8 CH4(g) + 2 NH3(g) + SiH4(g) + 3 HCl(g) → SiCl3N(C(CH3)(NCH(CH3)2))(CH(CH3)2)* + 14 H2(g)", "rev-vdW-DF2": 2.86, "r²SCAN+rVV10": 3.39, "optB88-vdW": 2.47, "RPBE": 7.11, "range": "4.64 eV, 117% of their mean size (0.92 eV without RPBE)", "signs": "agree"}, "desorption": {"about": "Whole, by detailed balance with an ideal gas, assuming that every collision sticks with no barrier, on 15 sites a nm². It may react sooner. The adsorbate's atoms vibrate harmonically on a rigid slab, with imaginary modes and those under 50 cm⁻¹ raised to that, which understates the entropy of what is loosely bound.", "°C": [200, 300, 400], "rev-vdW-DF2_zero_point_change_on_adsorbing_eV": -0.05, "free_energy_of_adsorption_at_10_Pa_eV": {"rev-vdW-DF2": [0.56, 0.86, 1.15], "r²SCAN+rVV10": [0.3, 0.6, 0.89], "optB88-vdW": [0.36, 0.66, 0.95]}, "log10_rate_constant_per_s": {"rev-vdW-DF2": [9.6, 11.2, 12.2], "r²SCAN+rVV10": [6.9, 8.9, 10.3], "optB88-vdW": [7.5, 9.4, 10.7], "range": [2.7, 2.3, 1.9]}, "unbound_at_this_structure_or_too_weakly_bound_for_a_rate_in": ["RPBE"]}, "in_rev-vdW-DF2": {"bonded": "Cl to 1 Co", "bonds_to_the_slab_Å": {"Cl31–Co(s)": [2.39]}, "own_bonds_Å": {"C1–C5": 1.51, "C5–N6": 1.28, "N6–C7": 1.46, "C7–C9": 1.53, "C7–C13": 1.52, "C5–N17": 1.42, "N17–C18": 1.5, "C18–C20": 1.53, "C18–C24": 1.53, "N17–Si28": 1.72, "Si28–Cl29": 2.05, "Si28–Cl30": 2.06, "Si28–Cl31": 2.09}, "bader_charge_e": -0.03, "bader_charges_e": {"C1": -0.01, "C5": 1.02, "N6": -1.12, "C7": 0.37, "C9": 0.03, "C13": 0.03, "N17": -1.47, "C18": 0.32, "C20": 0.03, "C24": 0.02, "Si28": 2.89, "Cl29": -0.73, "Cl30": -0.73, "Cl31": -0.72}, "work_function_eV": {"clean": 4.79, "with_it": 4.1}, "d_band_centre_of_the_bonded_atoms_when_clean_eV": -1.05, "largest_move_of_a_slab_atom_Å": 0.11, "wavenumbers_cm-1": "23 27 31 47 54 63 76 80 91 102 111 133 147 156 173 181 189 212 215 217 224 232 244 279 296 319 365 385 412 430 455 483 509 520 541 560 573 691 798 842 857 896 915 923 926 955 973 1004 1049 1092 1104 1115 1127 1146 1176 1226 1276 1288 1296 1304 1325 1348 1350 1355 1357 1378 1400 1410 1412 1422 1429 1438 1447 1451 1459 1632 2647 2682 2862 2924 2939 2950 2960 2974 2985 3004 3010 3010 3013 3029 3052 3063 3066", "poses_and_their_eV_above_it_on_the_structures_mesh": [["Cl to 1 Co", 0.0], ["N to 1 Co; Cl to 1 Co", 0.19], ["N to 1 Co", 0.2]], "structure_Å": "C1 0.00 0.00 3.55; H2 -0.32 0.25 2.52; H3 -0.88 0.05 4.20; H4 0.70 0.78 3.88; C5 0.68 -1.35 3.60; N6 1.94 -1.55 3.55; C7 2.88 -0.45 3.41; H8 2.48 0.37 2.78; C9 3.27 0.12 4.79; H10 2.40 0.55 5.30; H11 4.04 0.90 4.68; H12 3.67 -0.68 5.42; C13 4.12 -1.00 2.71; H14 4.64 -1.74 3.34; H15 4.82 -0.22 2.40; H16 3.78 -1.61 1.82; N17 -0.16 -2.49 3.73; C18 0.48 -3.82 4.04; H19 -0.37 -4.50 4.23; C20 1.31 -3.81 5.32; H21 1.51 -4.85 5.62; H22 0.76 -3.32 6.13; H23 2.27 -3.30 5.18; C24 1.23 -4.40 2.84; H25 2.08 -3.78 2.55; H26 1.57 -5.42 3.07; H27 0.51 -4.48 1.97; Si28 -1.88 -2.46 3.75; Cl29 -2.68 -4.28 3.28; Cl30 -2.64 -1.88 5.57; Cl31 -2.75 -1.13 2.38; Co(s) -2.64 -1.56 0.04"}, "run_times": ["a search for a fragment's poses with the learned potential PET-MAD (159 atoms): 1,460 s on 16 vCPUs (AMD EPYC).", "relaxations with a learned potential, and not DFT (159 atoms): 56 s on one shared H100.", "rev-vdW-DF2 relaxation of a slab, 5 runs (128 to 159 atoms): 64 to 677 s each on 16 vCPUs (AMD EPYC, Intel Xeon).", "rev-vdW-DF2 single point on a slab, with a search for lower electronic states, 3 runs (128 to 159 atoms): 39 to 8,411 s each on 16 vCPUs (AMD EPYC, Intel Xeon).", "r²SCAN+rVV10 single point on a slab, with a search for lower electronic states, 2 runs (128 to 159 atoms): 226 to 252 s each on 16 vCPUs (AMD EPYC).", "optB88-vdW single point on a slab, with a search for lower electronic states, 2 runs (128 to 159 atoms): 64 to 67 s each on 16 vCPUs (AMD EPYC).", "RPBE single point on a slab, with a search for lower electronic states, 2 runs (128 to 159 atoms): 42 to 160 s each on 16 vCPUs (AMD EPYC, Intel Xeon).", "rev-vdW-DF2 force constants of an adsorbate by finite differences in the DFT code, 6 runs (159 atoms): 1,026 to 3,739 s each on 16 vCPUs (AMD EPYC, Intel Xeon)."]}